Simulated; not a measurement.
{"formula": "Na3Th(PO4)(P2O7)", "space_group": "P-1", "property": "Bader charges", "method": {"name": "r²SCAN, with Bader's analysis of the density", "program": "our DFT code", "known_error": "In our tests on over 100 crystals, our DFT code's and VASP's mean charges of an element differed by 0.01 e in the median, and by about 0.3 e at most, in perchlorates, where our DFT code's match a calculation with all the electrons."}, "notes": ["Sites are numbered by element in the order of the structure's list, and are given only where an element's atoms differ by 0.05 e or more.", "A Bader charge is not an oxidation state: in a salt it's usually smaller, and in an alloy it also counts how the atoms share the space.", "Our own script averages the atoms' charges, and gives any maximum of the density on a bond between two like atoms of a non-metal or metalloid to those atoms.", "The values leave out spin–orbit coupling.", "The remaining notes are on the crystal's structure and ground state.", "The gap in r²SCAN is typically 20 to 30% too narrow, by our tests."], "structure": {"cell": {"a": 6.491, "b": 8.691, "c": 8.882, "alpha": 109.42, "beta": 93.3, "gamma": 103.71}, "sites": [["Na", "2i", 0.0972, 0.3209, 0.4363], ["Na", "2i", 0.1346, 0.5041, 0.8645], ["Na", "2i", 0.1931, 0.9085, 0.957], ["Th", "2i", 0.4255, 0.1655, 0.7114], ["P", "2i", 0.0943, 0.8837, 0.2953], ["P", "2i", 0.3546, 0.3623, 0.1294], ["P", "2i", 0.4022, 0.7213, 0.638], ["O", "2i", 0.0029, -0.0039, 0.7587], ["O", "2i", 0.093, 0.2382, 0.6659], ["O", "2i", 0.1228, 0.3583, 0.1066], ["O", "2i", 0.2008, 0.5986, 0.6473], ["O", "2i", 0.2081, 0.7801, 0.1656], ["O", "2i", 0.2723, 0.973, 0.4442], ["O", "2i", 0.3895, 0.3196, 0.2922], ["O", "2i", 0.4133, 0.2207, 0.9968], ["O", "2i", 0.413, 0.903, 0.7455], ["O", "2i", 0.4403, 0.7022, 0.4669], ["O", "2i", 0.4873, 0.4662, 0.8386]], "relaxed_in": "r²SCAN", "starting_structure": "a calculated one from the Materials Project"}, "values": {"mean_charges_e": {"Na": 0.9, "Th": 2.95, "P": 3.87, "O": -1.57}, "charges_of_unlike_sites_e": {"O1": -1.59, "O2": -1.56, "O3": -1.59, "O4": -1.59, "O5": -1.56, "O6": -1.55, "O7": -1.62, "O8": -1.56, "O9": -1.56, "O10": -1.54, "O11": -1.55}, "mean_basin_volumes_Å3": {"Na": 9.1, "Th": 16.7, "P": 2.8, "O": 15.9}}, "ground_state": {"method": "r²SCAN", "program": "our DFT code", "energy_above_hull_meV_per_atom": 0, "magnetic_order": "none"}, "run_times": {"this_property": ["Our DFT code, r²SCAN single point with Bader charges (36 atoms, 96 k-points): 35 s on 16 vCPUs (AMD EPYC)."]}}